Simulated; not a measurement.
{"material": "amorphous HfSiO₄ on monolayer WSe₂", "family": "amorphous insulators on monolayer channels", "design": {"channel": "WSe2", "host": "Hf", "guest": "Si", "share": 0.5, "nitrogen": 0}, "what": "one cell of amorphous HfSiO₄", "formula": "Hf18O72Si18", "method": "Quenched from the melt with the learned potential PET-MAD, which also gave the vibrations, and relaxed with its cell in r²SCAN (our DFT code). The gap with vibrations is from one snapshot, so its difference from the gap at rest is noisy. A gap is at Γ. It passes over one filled level for every 20 anions, and up to as many empty ones that are spread over fewer than ten atoms. The optical permittivity is from r²SCAN in VASP.", "check_against_measurements": {"summary": "This method failed its check, against 20 barriers for holes by photoemission on MoS₂ and WS₂ of one or more layers. A change of insulator was 1.31 eV off (root mean square), where 0.5 was allowed and predicting no change gives 1.28. The values were 1.0 eV off, and the worst, one each of TiO₂ and ZnO, 2.5 eV. Three changes of channel on silica were 0.95 eV off, against 0.57. Six conduction edges by internal photoemission were from 0.4 eV too low to 1.4 eV too high. These figures are from before hydrogen was tethered to the anions in the melt. The channel's gap, which the barrier for electrons subtracts, is unchecked, as are the density, the permittivity and the bonds.", "properties": {}}, "caveats": ["By our own rule, a cell is partly crystallised if its cations' strongest Bragg peak is over half a perfect crystal's. Glassy ones have 0.15 to 0.4 of it, and some lie between.", "The hybrid's gaps of these glasses can miss those of real films by about 2 eV either way. Silica's is 9.9 eV against a measured 8.9 (Afanas'ev and Stesmans, 2000)."], "quench_ps": 13.8, "partly_crystallised": false, "density_g_cm3": 5.183, "optical_permittivity_zz": 2.958, "gap_ev": {"r2scan": 5.053, "hse06": 6.194, "dielectric_dependent_pbe0": 7.832, "dielectric_dependent_pbe0_with_vibrations": 7.375}, "cations": {"Hf": {"anions_around": 6.0, "median_bond_angstrom": 2.088}, "Si": {"anions_around": 4.0, "median_bond_angstrom": 1.626}}, "largest_force_left_ev_angstrom": 0.03, "structure_from_learned_potential": {"lattice_angstrom": [[11.554, 0.0, 0.0], [0.0, 11.554, 0.0], [0.0, 0.0, 11.554]], "sites_fractional": [["O", 0.9206, 0.5626, 0.9309], ["Hf", 0.7049, 0.9215, 0.5319], ["O", 0.3959, 0.328, 0.7177], ["O", 0.0589, 0.6427, 0.7699], ["Si", 0.5699, 0.296, 0.3676], ["Hf", 0.1329, 0.122, 0.015], ["O", 0.0311, 0.4807, 0.6139], ["O", 0.5866, 0.4111, 0.4463], ["Hf", 0.4958, 0.3344, 0.0744], ["O", 0.2969, 0.6906, 0.0937], ["O", 0.0067, 0.9252, 0.4914], ["O", 0.2517, 0.8282, 0.7125], ["Si", 0.789, 0.5476, 0.8813], ["O", 0.6797, 0.4081, 0.1404], ["O", 0.5228, 0.3632, 0.909], ["O", 0.9923, 0.1346, 0.4069], ["Hf", 0.1648, 0.8716, 0.5671], ["Hf", 0.2255, 0.8638, 0.0916], ["O", 0.3125, 0.8764, 0.9279], ["O", 0.3003, 0.6536, 0.8679], ["O", 0.6317, 0.6387, 0.2046], ["O", 0.6873, 0.9605, 0.7355], ["O", 0.9619, 0.2525, 0.6265], ["O", 0.4089, 0.0681, 0.7763], ["O", 0.768, 0.7902, 0.6302], ["Hf", 0.2622, 0.1616, 0.7043], ["Si", 0.0075, 0.665, 0.8951], ["O", 0.5021, 0.752, 0.3573], ["O", 0.9347, 0.7834, 0.9065], ["O", 0.786, 0.4253, 0.8173], ["O", 0.1583, 0.3998, 0.2322], ["O", 0.2379, 0.5525, 0.6567], ["O", 0.4954, 0.5219, 0.0893], ["Si", 0.4601, 0.7426, 0.4866], ["Si", 0.5249, 0.3608, 0.7705], ["Si", 0.907, 0.0706, 0.8495], ["O", 0.817, 0.165, 0.8046], ["O", 0.1996, 0.4921, 0.0052], ["O", 0.3373, 0.8205, 0.483], ["O", 0.8817, 0.9826, 0.2181], ["Si", 0.106, 0.597, 0.6453], ["O", 0.4528, 0.6199, 0.5525], ["Hf", 0.801, 0.8429, 0.798], ["O", 0.4227, 0.0069, 0.3767], ["O", 0.5369, 0.4951, 0.7132], ["O", 0.3304, 0.8445, 0.2394], ["O", 0.3564, 0.5743, 0.2894], ["O", 0.5061, 0.7945, 0.0694], ["Si", 0.6345, 0.5443, 0.1058], ["Hf", 0.9411, 0.8799, 0.0649], ["O", 0.0901, 0.1181, 0.2081], ["Si", 0.3279, 0.9066, 0.3624], ["Si", 0.4561, 0.0849, 0.49], ["Hf", 0.3728, 0.4691, 0.61], ["O", 0.4854, 0.1697, 0.0487], ["O", 0.7788, 0.4691, 0.3398], ["Si", 0.1911, 0.3835, 0.092], ["Si", 0.2364, 0.6246, 0.9885], ["O", 0.092, 0.9493, 0.0031], ["Hf", 0.5229, 0.9455, 0.743], ["O", 0.1107, 0.6935, 0.9879], ["O", 0.1774, 0.3007, 0.6462], ["Si", 0.6072, 0.8753, 0.02], ["Si", 0.7671, 0.3643, 0.2473], ["O", 0.3439, 0.1229, 0.5585], ["O", 0.023, 0.1358, 0.8855], ["O", 0.2806, 0.031, 0.0893], ["Si", 0.766, 0.8925, 0.228], ["Hf", 0.7882, 0.2994, 0.7058], ["O", 0.1017, 0.7101, 0.5625], ["O", 0.4775, 0.3287, 0.266], ["Hf", 0.0345, 0.265, 0.2915], ["O", 0.6667, 0.9357, 0.1354], ["O", 0.8565, 0.9866, 0.9513], ["O", 0.7863, 0.3771, 0.5505], ["Si", 0.7184, 0.4625, 0.4676], ["Hf", 0.6264, 0.6509, 0.6565], ["O", 0.6903, 0.2612, 0.3045], ["Hf", 0.0332, 0.9852, 0.3179], ["Hf", 0.3935, 0.0609, 0.959], ["Hf", 0.3253, 0.4174, 0.3021], ["O", 0.1422, 0.0418, 0.6441], ["O", 0.7023, 0.5875, 0.5256], ["O", 0.2556, 0.158, 0.8936], ["O", 0.5425, 0.9681, 0.9295], ["Hf", 0.459, 0.6888, 0.1994], ["O", 0.7517, 0.6469, 0.7863], ["O", 0.3254, 0.3463, 0.1132], ["Si", 0.3293, 0.7846, 0.8203], ["O", 0.3337, 0.3925, 0.4663], ["O", 0.559, 0.7996, 0.5732], ["O", 0.6192, 0.277, 0.7138], ["O", 0.0786, 0.8599, 0.1958], ["Hf", 0.9645, 0.0746, 0.58], ["O", 0.9246, 0.9774, 0.7402], ["O", 0.1003, 0.2901, 0.053], ["O", 0.7024, 0.5652, 0.9876], ["O", 0.8312, 0.7858, 0.1616], ["O", 0.7999, 0.0591, 0.5459], ["O", 0.8921, 0.317, 0.2144], ["O", 0.6962, 0.8148, 0.9315], ["Si", 0.0616, 0.3458, 0.5795], ["O", 0.465, 0.7842, 0.7776], ["O", 0.5443, 0.0106, 0.5704], ["O", 0.7271, 0.8897, 0.3624], ["O", 0.1985, 0.9495, 0.3966], ["O", 0.0735, 0.3428, 0.4401], ["O", 0.5291, 0.1915, 0.4441]]}, "structure_after_r2scan": {"lattice_angstrom": [[11.872, -0.118, -0.115], [-0.118, 11.679, 0.113], [-0.115, 0.113, 11.256]], "sites_fractional": [["O", 0.9243, 0.5609, 0.9319], ["Hf", 0.7005, 0.9271, 0.5349], ["O", 0.4049, 0.335, 0.7186], ["O", 0.0613, 0.6415, 0.769], ["Si", 0.577, 0.295, 0.3673], ["Hf", 0.1303, 0.1186, 0.0157], ["O", 0.0362, 0.4773, 0.6172], ["O", 0.6002, 0.4089, 0.4435], ["Hf", 0.4975, 0.3353, 0.0704], ["O", 0.2952, 0.6924, 0.0983], ["O", 0.0039, 0.9259, 0.4932], ["O", 0.2322, 0.8333, 0.7202], ["Si", 0.7932, 0.5461, 0.8852], ["O", 0.679, 0.4057, 0.1393], ["O", 0.5412, 0.3628, 0.9061], ["O", 0.9936, 0.134, 0.4056], ["Hf", 0.156, 0.8705, 0.5672], ["Hf", 0.2193, 0.8623, 0.0967], ["O", 0.3086, 0.8798, 0.935], ["O", 0.2956, 0.6616, 0.869], ["O", 0.6286, 0.6309, 0.2111], ["O", 0.6862, 0.9578, 0.7308], ["O", 0.9613, 0.2511, 0.6313], ["O", 0.4057, 0.0681, 0.7757], ["O", 0.7684, 0.7931, 0.6278], ["Hf", 0.2586, 0.1572, 0.6998], ["Si", 0.0078, 0.6644, 0.8938], ["O", 0.4967, 0.7552, 0.3532], ["O", 0.9329, 0.7781, 0.905], ["O", 0.7857, 0.4222, 0.8272], ["O", 0.1677, 0.3876, 0.2312], ["O", 0.2386, 0.5538, 0.6562], ["O", 0.5023, 0.5208, 0.0788], ["Si", 0.46, 0.7471, 0.4872], ["Si", 0.535, 0.364, 0.764], ["Si", 0.8985, 0.0679, 0.8534], ["O", 0.8094, 0.1607, 0.8094], ["O", 0.1975, 0.4968, 0.0062], ["O", 0.3426, 0.8255, 0.4888], ["O", 0.8839, 0.9774, 0.2184], ["Si", 0.1094, 0.5948, 0.644], ["O", 0.454, 0.6224, 0.5506], ["Hf", 0.7964, 0.8423, 0.8002], ["O", 0.4146, 0.0146, 0.3724], ["O", 0.5477, 0.4979, 0.7072], ["O", 0.321, 0.8472, 0.2439], ["O", 0.3649, 0.5628, 0.2839], ["O", 0.506, 0.7949, 0.071], ["Si", 0.637, 0.5422, 0.1067], ["Hf", 0.9423, 0.8711, 0.0681], ["O", 0.088, 0.1193, 0.2063], ["Si", 0.3236, 0.911, 0.3665], ["Si", 0.4536, 0.0882, 0.4887], ["Hf", 0.3736, 0.4763, 0.6143], ["O", 0.4732, 0.1735, 0.0471], ["O", 0.7883, 0.4643, 0.3351], ["Si", 0.1981, 0.3814, 0.0869], ["Si", 0.2331, 0.6287, 0.9911], ["O", 0.0873, 0.9464, 0.0039], ["Hf", 0.5233, 0.954, 0.75], ["O", 0.1098, 0.695, 0.9903], ["O", 0.1754, 0.2972, 0.6493], ["Si", 0.6044, 0.8765, 0.0204], ["Si", 0.7704, 0.3594, 0.2442], ["O", 0.3444, 0.1278, 0.5542], ["O", 0.0097, 0.1345, 0.8959], ["O", 0.2734, 0.0292, 0.0936], ["Si", 0.7674, 0.8907, 0.2286], ["Hf", 0.7898, 0.3006, 0.7117], ["O", 0.1034, 0.7066, 0.5557], ["O", 0.4828, 0.3278, 0.2653], ["Hf", 0.0341, 0.265, 0.2892], ["O", 0.6703, 0.935, 0.1339], ["O", 0.8519, 0.9748, 0.9525], ["O", 0.7955, 0.3872, 0.5571], ["Si", 0.7278, 0.464, 0.4638], ["Hf", 0.6378, 0.6492, 0.6457], ["O", 0.6932, 0.2583, 0.3055], ["Hf", 0.0327, 0.9854, 0.3182], ["Hf", 0.3856, 0.0585, 0.9616], ["Hf", 0.3328, 0.4086, 0.3017], ["O", 0.1391, 0.0435, 0.6425], ["O", 0.7092, 0.5906, 0.5123], ["O", 0.2493, 0.1482, 0.8893], ["O", 0.539, 0.9744, 0.9356], ["Hf", 0.4631, 0.6819, 0.1975], ["O", 0.7565, 0.6438, 0.7851], ["O", 0.3307, 0.3524, 0.1048], ["Si", 0.32, 0.7939, 0.8224], ["O", 0.3389, 0.3932, 0.4717], ["O", 0.5644, 0.7969, 0.5712], ["O", 0.6245, 0.2819, 0.7054], ["O", 0.074, 0.8569, 0.2022], ["Hf", 0.962, 0.0761, 0.5806], ["O", 0.919, 0.9798, 0.7414], ["O", 0.1117, 0.2888, 0.0403], ["O", 0.7148, 0.5708, 0.9957], ["O", 0.8265, 0.7839, 0.164], ["O", 0.8019, 0.0602, 0.5419], ["O", 0.8913, 0.3125, 0.211], ["O", 0.683, 0.815, 0.9256], ["Si", 0.0609, 0.3437, 0.584], ["O", 0.4467, 0.8031, 0.7713], ["O", 0.5378, 0.0089, 0.5693], ["O", 0.7266, 0.8901, 0.3641], ["O", 0.1967, 0.9494, 0.4004], ["O", 0.0685, 0.342, 0.4404], ["O", 0.532, 0.1925, 0.4466]]}, "run_times": ["r²SCAN and HSE06 on the channel in our DFT code, 2 runs (3 to 12 atoms): 24 to 45 s each on 16 vCPUs (AMD EPYC, Intel Xeon).", "melt, quench and vibrations of the glass with PET-MAD, 6 runs (108 atoms): 848 to 2,033 s each on 4 vCPUs (AMD EPYC, Intel Xeon).", "r²SCAN relaxation of the glass in our DFT code, 6 runs (108 atoms): 125 to 521 s each on 16 vCPUs (AMD EPYC, Intel Xeon).", "levels of the glass in our DFT code, once with HSE06 and twice with dielectric-dependent PBE0, 6 runs (108 atoms): 339 to 556 s each on 16 vCPUs (AMD EPYC).", "melt and quench of the film with PET-MAD, 16 runs (138 atoms): 853 to 2,186 s each on 4 vCPUs (AMD EPYC, Intel Xeon).", "relaxation of the sheet on the film with PET-MAD and D3, 16 runs (174 atoms): 344 to 822 s each on 4 vCPUs (AMD EPYC).", "r²SCAN+rVV10 relaxation of the stack in our DFT code, 16 runs (174 atoms): 112 to 174 s each on 16 vCPUs (AMD EPYC)."]}